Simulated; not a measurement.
{"formula": "C10H9BrO2", "space_group": "P-1", "property": "refractive index and optical absorption", "method": {"name": "r²SCAN+rVV10 by independent particles, moved to HSE06's gap, without excitons, local fields, phonons or spin–orbit coupling", "program": "dft", "known_error": "In our tests on three crystals of molecules or rare-gas atoms the refractive index was 6 to 9% too high, partly because their relaxed cells are denser than the measured ones."}, "notes": ["Local fields, which are strong in a molecule or a molecular ion, would lower the index most along its bonds, and can halve the birefringence, though they hardly changed a carbonate's.", "The onsets rest on HSE06's gap, which is too narrow in such crystals, and leave out excitons, which lower a real edge and so take back much of that error, or reverse it. In our two tests, that gap lay 0.3 and 0.4 eV above the measured edge of absorption.", "Coordinates of k are in the reciprocal axes of the conventional cell.", "The remaining notes are on the crystal's structure and ground state.", "In a crystal of molecules, the gap in r²SCAN+rVV10 was typically 35 to 45% narrower than by G₀W₀ in our tests."], "values": {"refractive_index_at_long_wavelengths": 1.9, "electronic_permittivity": 3.7, "refractive_index_at_589_nm": 2.03, "refractive_index_at_589_nm_by_polarisation": {"at 27° from b": 1.57, "at 28° from a": 1.98, "at 41° from c": 2.55}, "birefringence_at_long_wavelengths": 0.721, "birefringence_at_589_nm": 0.973, "abbe_number": 6.2, "onset_of_direct_absorption_at_1_per_μm_eV": 2.89, "onset_above_band_gap_eV": 0.07, "onset_of_direct_absorption_at_10_per_μm_eV": 2.93, "direct_absorption_at_589_nm_per_μm": 0, "efficiency_of_an_ideal_solar_cell_0.5_μm_thick_by_direct_absorption_percent": 5.8}, "structure": {"cell": {"a": 5.714, "b": 7.629, "c": 10.878, "alpha": 106.1, "beta": 104.34, "gamma": 93.67}, "sites": [["C", "2i", 0.0038, 0.265, 0.0436], ["C", "2i", 0.1737, 0.9316, 0.1871], ["C", "2i", 0.1872, 0.867, 0.0601], ["C", "2i", 0.2227, 0.3416, 0.0124], ["C", "2i", 0.2682, 0.1131, 0.4188], ["C", "2i", 0.2898, 0.7143, 0.582], ["C", "2i", 0.3401, 0.0659, 0.3005], ["C", "2i", 0.365, 0.6687, 0.4667], ["C", "2i", 0.4121, 0.244, 0.5315], ["C", "2i", 0.4347, 0.8437, 0.699], ["H", "2i", 0.0119, 0.8803, 0.2092], ["H", "2i", 0.0962, 0.0446, 0.419], ["H", "2i", 0.117, 0.648, 0.5831], ["H", "2i", 0.1677, 0.4135, 0.9381], ["H", "2i", 0.2239, 0.7988, 0.8084], ["H", "2i", 0.2527, 0.5663, 0.377], ["H", "2i", 0.3187, 0.2307, 0.9705], ["H", "2i", 0.3408, 0.9144, 0.0308], ["H", "2i", 0.3452, 0.4368, 0.1028], ["O", "2i", 0.012, 0.6831, 0.8399], ["O", "2i", 0.3659, 0.8863, 0.8111], ["Br", "2i", 0.3019, 0.3081, 0.6871]], "relaxed_in": "r²SCAN+rVV10", "starting_structure": "a measured one from the Crystallography Open Database"}, "ground_state": {"method": "r²SCAN+rVV10", "program": "dft", "energy_above_hull_meV_per_atom": 214, "magnetic_order": "none"}, "notes_on_the_results": {"notes": ["Every transition is moved up by 0.70 eV, which makes the least direct gap 2.89 eV, as in HSE06. The band gap in HSE06 is 2.81 eV, and without phonons nothing is absorbed between the two.", "The transition across r²SCAN+rVV10's least direct gap, at the zone-boundary point k = (0.5, 0, −0.5), is weak: its Kane energy 2|p|²/m is 0.58 eV, as a mean over polarisations. The first transition at that point whose mean Kane energy is 1 eV or more lies 0.66 eV higher. But absorption is strong just above that gap, so the transition across the least direct gap doesn't describe the edge.", "Some polarisation reaches 1 per μm at 2.89 eV, and at 3.08 eV all of them do, a spread of 0.19 eV. The first polarisation lies at 51° from a and the last at 19° from b, 86° apart.", "Up to 10 eV, the mean ε₂, smoothed by 0.1 eV, has 5 peaks, of which the lowest in energy and the most prominent are 3.8 at 3.1 eV, 3.4 at 4.3 eV, 3.1 at 5.5 eV and 2.8 at 9.1 eV.", "The mean indices, the absorption, its onsets and the efficiency are from n and k averaged over the three principal polarisations, whose permittivities are the eigenvalues of the complex tensor. The electronic permittivity is the mean of those eigenvalues in the static limit, and so needn't be the mean index squared.", "Sunlight (AM1.5G) offers 3.0 mA/cm² above the band gap of 2.81 eV, of which a film 500 nm thick on a mirror, with no reflection at its front, absorbs 2.5 by direct transitions. With only the radiative loss of a perfect absorber with that gap, a film's efficiency would be 5.8%.", "At photon energies where a polarisation has a negative ε₁ and an ε₂ under 0.05, it reflects light and hardly absorbs it, so its k counts as zero in the absorption, the onsets and the efficiency."]}, "run_times": {"this_property": ["HSE06 single point with band energies (44 atoms, 24 k-points, bands at 5 k-points): 16 s on 32 vCPUs (AMD EPYC).", "r²SCAN+rVV10 single point with independent-particle optics (44 atoms, 48 k-points, 175 bands, k·p interpolation between the k-points): 33 s on 16 vCPUs (AMD EPYC).", "r²SCAN+rVV10 single point with independent-particle optics (44 atoms, 48 k-points, 1 k-point for the optics, 58 empty bands): 22 s on 16 vCPUs (AMD EPYC).", "Together these used 23 vCPU-minutes."]}}